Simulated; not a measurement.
{"formula": "Ba3Sc2S6", "space_group": "I4/mmm", "property": "quasiparticle band gap", "method": {"name": "G₀W₀ from r²SCAN, without phonons or spin–orbit coupling, but for the values that name the coupling", "program": "dft", "known_error": "In our tests on 44 semiconductors without heavy atoms, none an oxide, G₀W₀ from r²SCAN missed the measured band gap by 0.15 eV on average, and was more often too wide."}, "notes": ["For the gap with spin–orbit coupling, each band edge is moved as the coupling moves it in r²SCAN.", "Excitons absorb light below this gap: by some tens of meV in a covalent semiconductor, by up to several tenths of an eV in an oxide, and by 1 to 4 eV where molecular ions or separate groups, such as NO₂⁻ or VO₄³⁻, hold them.", "The DFT code gives the quasiparticle levels, and our own scripts extrapolate them in plane waves and k-points and interpolate them onto a denser mesh of k-points.", "Coordinates of k are in the reciprocal axes of the conventional cell."], "caution": "The crystal's structure or ground state is in some doubt; see the notes after the results.", "values": {"band_gap_eV": 2.43, "gap_type": "direct", "valence_top_at": "zone-boundary point k = (0.5, 0.5, 0)", "conduction_bottom_at": "zone-boundary point k = (0.5, 0.5, 0)", "least_direct_gap_eV": 2.43, "numerical_error_eV": 0.07, "quasiparticle_weight_at_valence_top": 0.76, "quasiparticle_weight_at_conduction_bottom": 0.79, "gap_between_the_same_states_in_r²SCAN_eV": 1.37, "gap_between_the_same_states_with_bare_exchange_eV": 8.2, "band_gap_with_spin_orbit_eV": 2.43, "least_direct_gap_with_spin_orbit_eV": 2.43}, "structure": {"cell": {"a": 4.927, "c": 24.814}, "sites": [["Ba", "2a", 0, 0, 0], ["Ba", "4e", 0, 0, 0.1758], ["Sc", "4e", 0, 0, 0.3971], ["S", "4e", 0, 0, 0.301], ["S", "8g", 0, 0.5, 0.0826]], "relaxed_in": "r²SCAN+rVV10", "starting_structure": "a calculated one from the Alexandria database"}, "ground_state": {"method": "r²SCAN+rVV10", "program": "dft", "energy_above_hull_meV_per_atom": 55, "band_gap_eV": 1.3, "magnetic_order": "none"}, "notes_on_the_results": {"notes": ["G₀W₀ starts from r²SCAN without rVV10, whose gap on this structure is 1.37 eV.", "On 49 k-points, with the screening and the empty bands cut off at 100 eV, G₀W₀'s gap is an unconverged 2.28 eV. Extrapolating the mesh, from 25 and 49 points, changes that by −0.01 eV. Extrapolating the basis, by runs with harder PAW files and cutoffs of up to 260 eV on a coarser mesh, and by a remainder that is fitted to higher cutoffs in small cells, changes it by +0.16 eV. An edge lies between the mesh's points, where the correction is interpolated. The numerical error is about ±0.07 eV, mostly from the basis.", "Spin–orbit coupling changes r²SCAN's gap by under 0.02 eV.", "The remaining notes are on the crystal's structure and ground state.", "The crystal lies 55 meV per atom above another structure of this formula, one from our own calculations in space group R-3c."]}, "run_times": {"this_property": ["G₀W₀@r²SCAN quasiparticle energies with their ground state, 3 runs (11 atoms): from 26 s (25 k-points, 728 bands, 100 eV screening cutoff) to 52 s (16 k-points, 780 bands, 105 eV screening cutoff) on 4 vCPUs (AMD EPYC), summing to 1.7 min.", "G₀W₀@r²SCAN quasiparticle energies with their ground state, 2 runs (11 atoms): 57 s (49 k-points, 728 bands, 100 eV screening cutoff) and 57 s (16 k-points, 1,494 bands, 165 eV screening cutoff) on 16 vCPUs.", "G₀W₀@r²SCAN quasiparticle energies with their ground state (11 atoms, 16 k-points, 2,912 bands, 260 eV screening cutoff): 62 s on 60 vCPUs (AMD EPYC).", "r²SCAN+rVV10 single point with band energies, 2 runs (11 atoms, 49 k-points): 5 s (bands at 1 k-point) and 9 s (bands at 16 k-points) on 4 vCPUs (AMD EPYC).", "r²SCAN single point, 2 runs (11 atoms): 6 s (49 k-points) and 10 s (128 k-points) on 4 vCPUs.", "r²SCAN single point with band energies, 3 runs (11 atoms, 49 k-points): from 8 s (bands at 10 k-points) to 13 s (bands at 49 k-points) on 4 vCPUs, summing to 30 s.", "r²SCAN+SOC single point with band energies (11 atoms, 49 k-points, with a search for the band edges over many further k-points): 14 s on 16 vCPUs (AMD EPYC).", "r²SCAN single point with band energies (11 atoms, 49 k-points, bands at 1 k-point): 7 s on 4 vCPUs (AMD EPYC).", "Together these used 1.8 vCPU-hours."]}}